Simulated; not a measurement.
{"formula": "LuHfH4", "space_group": "P4/mmm", "property": "optical response and colour of a metal", "method": {"name": "r²SCAN", "program": "dft", "known_error": "In our tests on 21 metals, its reflectance near 633 nm missed the measured one by 4 percentage points in the median, but by 19 to 28 in copper, TiN and AuAl₂, and in an earlier test by 38 in VN."}, "notes": ["The spectrum is that of independent particles, without local fields or spin–orbit coupling. The free electrons' damping isn't calculated, but taken as 0.1 eV. The transitions between bands are smeared by 0.1 eV, and their lifetimes, which would smooth peaks and dips, are left out.", "A reflectance is a flat surface's at normal incidence, and the colour is that of its mirror reflection in daylight. They and ε are means over polarisations. The film is free-standing and has that mean ε, and the sunlight is AM1.5G. The sphere is far smaller than the wavelength, and a value for a range is a mean over photon energy.", "The lowest plasmon is taken as the first energy at which ε₁ rises through zero with an ε₂ under 2, or under 5 if that zero is sharp. The strongest peak of energy loss can lie far higher. Over 8 eV ε₁ often grazes zero, so the plasmon can be many eV wide, and another zero could have counted. Its energy hasn't been tested against measurement."], "values": {"unscreened_plasma_energy_of_free_electrons_eV": 3.94, "least_unscreened_plasma_energy_over_polarisations_eV": 2.38, "polarisation_of_plasmon_and_onset": "across c", "lowest_plasmon_eV": 19.22, "interband_onset_eV": null, "reflectance_percent": {"450 nm": 40, "550 nm": 39, "633 nm": 41, "650 nm": 42}, "permittivity_at_633_nm": {"ε1": 1.5, "ε2": 11}, "interband_ε2": {"0.5 eV": 38, "0.75 eV": 24, "1 eV": 15, "1.25 eV": 14, "1.5 eV": 14, "2 eV": 11, "3 eV": 8.6, "5 eV": 7.2}, "colour_CIELAB": {"L*": 69, "a*": 3, "b*": 0, "C*": 3}, "sunlight_absorbed_by_an_opaque_piece_percent": 52, "daylight_through_a_10_nm_film_percent": 40, "width_of_hyperbolic_range_eV": 0.08, "absorption_of_a_small_sphere_in_water_um2_per_um3": {"400 to 700 nm": 20, "700 to 1350 nm": 9.5}, "mean_interband_ε2_from_800_to_2500_nm": 20}, "structure": {"cell": {"a": 3.386, "c": 4.913}, "sites": [["Lu", "1a", 0, 0, 0], ["Hf", "1d", 0.5, 0.5, 0.5], ["H", "4i", 0, 0.5, 0.2666]], "relaxed_in": "r²SCAN", "starting_structure": "a calculated one, made by putting other elements into a structure from the Materials Project or the Crystallography Open Database and relaxing it with the learned potential PET-OMat"}, "ground_state": {"method": "r²SCAN", "program": "dft", "energy_above_hull_meV_per_atom": 0, "magnetic_order": "none"}, "notes_on_the_results": {"notes": ["The free electrons' plasma energy is 3.94 eV (4.5 across c and 2.4 along c). The plasmon is given for light polarised across c, where the crystal conducts best. That polarisation's ε₁ first rises through zero at 1.25 eV, but with an ε₂ of 14 that is too damped to count as a plasmon. The lowest zero that is sharp, or has little loss, is the plasmon at 19.22 eV.", "Up to 8 eV, the mean ε₂ of the transitions between bands has a local peak of 40 at 0.6 eV. For light polarised across c, the ε₂ of the transitions between bands is already over 1 at 0.3 eV, the lowest energy that is looked at, so no onset is given. A clear window, in which it stays under 1 just above the plasmon, is looked for only where the plasmon lies under 5 eV.", "The absorption of a small sphere of it in water has no strong, clear peak between 0.5 and 5 eV, but rises to 59 μm² per μm³ by 5 eV. The sphere's plasmon needs ε₁ near −3.5 and a small ε₂.", "From 0.32 eV to 0.40 eV the crystal is hyperbolic: ε₁ is negative for one polarisation and positive for another, and in both larger in size than ε₂. The loss matters least at 0.36 eV, where ε is −126 + 50i across c and 56 + 47i along c. Its lower end is set by the positive ε₁, and just beyond it ε is 36 + 38i along c. Its upper end is set by the positive ε₁, and just beyond it ε is 64 + 67i along c."]}, "run_times": {"this_property": ["r²SCAN single point with independent-particle optics (6 atoms, 972 k-points, 486-point k-mesh for the optics, 59 bands, k·p interpolation between the k-points): 18 s on 4 vCPUs (AMD EPYC)."]}}